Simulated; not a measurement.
{"formula": "Ni3P", "space_group": "I-4", "property": "the elastic constants, and the bulk, shear and Young's moduli, in a hybrid", "method": {"name": "small strains in a hybrid, starting from the crystal as relaxed in r²SCANh", "program": "dft", "run_in": "r²SCANh", "as_run": ["The DFT code strained the relaxed crystal in r²SCANh. Its stresses are corrected for a coarse k-mesh by runs of r²SCAN. r²SCAN has next to no gap there, so that correction is rough. With unscreened exchange a metal's shear constants may be further off."], "in_general": "The crystal is strained slightly along each independent direction, in the hybrid that relaxed it and its own magnetic order. Each cell's atoms are relaxed on a coarse k-mesh, and r²SCAN's change of stress on a fine one corrects for that, except in a magnetic or correlated insulator, or where a strain nearly closes r²SCAN's gap. The moduli are Hill's means at 0 K. The DFT code relaxes the crystal and each strained cell's atoms, and gives the stresses. Our own scripts combine them and fit the constants.", "caveats": ["Those differ slightly, which adds to the error of any difference between the runs, and can by itself fail a check."]}, "caution": "Some of these results are doubtful; see the notes after them.", "values": {"bulk_modulus_in_GPa": 229, "shear_modulus_in_GPa": 61, "Young's_modulus_in_GPa": 168}, "structure": {"cell": {"a": 8.822, "c": 4.314}, "sites": [["Ni", "8g", 0.0322, 0.1341, 0.228], ["Ni", "8g", 0.0774, 0.6122, 0.0081], ["Ni", "8g", 0.1681, 0.7198, 0.4948], ["P", "8g", 0.0479, 0.2156, 0.7306]], "relaxed_in": "r²SCANh", "starting_structure": "a measured one from the Crystallography Open Database"}, "notes_on_the_results": {"notes": ["The DFT code strained the relaxed crystal in r²SCANh. Its stresses are corrected for a coarse k-mesh by runs of r²SCAN. r²SCAN has next to no gap there, so that correction is rough. With unscreened exchange a metal's shear constants may be further off.", "Elastic constants in GPa (atoms relaxed under strains of about 2%, x along a and y in the plane of a and b): C₁₁ = 282, C₁₂ = 213, C₁₃ = 192, C₃₃ = 304, C₄₄ = 73.0, C₆₆ = 84.4, C₁₆ = −4.5.", "A polycrystal, by Hill's mean: bulk modulus 229 GPa, shear modulus 60.9 GPa, Young's modulus 168 GPa, Poisson's ratio 0.38.", "With 45 k-points on the coarse mesh in place of 24, the bulk and shear moduli are 229 and 63.3 GPa, and single strains' stiffnesses move by up to 19%.", "Held at the hybrid's lattice and not its own, and with its atoms relaxed, r²SCAN gives a bulk modulus of 236 GPa and a shear modulus of 66.6 GPa."], "on_the_method": {"caveats": ["With 45 k-points on the coarse mesh in place of 24, the bulk and shear moduli are 229 and 63.3 GPa, and single strains' stiffnesses move by up to 19%."]}}, "run_times": {"this_calculation": ["r²SCAN relaxation in a fixed cell for the elastic constants, 5 runs (16 atoms, 13×13×13 k-mesh, 5 steps): 5.0 to 36 min each on 16 vCPUs, summing to 90 min.", "r²SCANh relaxation in a fixed cell for the elastic constants, 4 runs (16 atoms, 24 k-points): from 3.2 min (6 steps) to 10 min (5 steps) on 16 vCPUs, summing to 22 min.", "r²SCAN single point for the elastic constants, 8 runs (16 atoms): from 13 s (24 k-points) to 21 s (45 k-points) on 4 vCPUs (AMD EPYC), summing to 2.3 min.", "r²SCAN single point for the elastic constants, 4 runs (16 atoms, 13×13×13 k-mesh): 2.0 to 5.5 min each on 16 vCPUs, summing to 17 min.", "r²SCANh single point for the elastic constants, 4 runs (16 atoms, 45 k-points): 73 s to 3.1 min each on 16 vCPUs, summing to 9.2 min.", "Together these used 37 vCPU-hours."]}}